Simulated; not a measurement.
{"formula": "Rh2Ge3S3", "space_group": "R-3", "property": "relaxed structure and formation energy", "method": {"name": "r²SCAN", "program": "dft", "known_error": "On compounds other than oxides and halides in our tests, it missed measured formation enthalpies by 0.06 eV per atom and volumes by 1.6% on average. Its competing phases and elements may have used any of our builds. Put on one zero, their energies agreed within 0.13 meV per atom in nine of ten, but about one magnetic run in fifty ended in another state."}, "notes": ["A learned potential took the relaxation's first steps, and DFT finished it. No distortion of lower symmetry was looked for, except any that an order of spins or orbitals brings, so the crystal may be unstable against one.", "The hull is built from a list of measured and predicted phases of these elements, in the same method. Most of those were relaxed by a learned potential and then loosely by DFT, which in a few left the potential's cell as it was.", "In our tests the cohesive energies of 22 transition metals missed by 0.4 eV per atom on average, and a compound carries its elements' errors in proportion.", "A label such as Rh1 counts that element's sites, in the structure's order.", "The formation energy is relative to fcc Rh, diamond Ge and orthorhombic S₈.", "The relaxed crystal is itself among the listed phases, one from the Materials Project."], "values": {"formation_energy_eV_per_atom": -0.615, "energy_above_hull_meV_per_atom": 0, "cohesive_energy_eV_per_atom": 4.54, "band_gap_eV": 0.76, "gap_is_direct": false, "least_direct_gap_eV": 0.97, "density_g_per_cm3": 6.0, "volume_Å3_per_atom": 17.97, "magnetic_order": "none", "dimensions_of_bonding": 3, "is_polar": false, "nearest_neighbours_Å": {"Ge–S": 2.37, "Rh–Ge": 2.38, "Rh–S": 2.4}, "neighbours": {"Rh1": "3 S at 2.40 Å and 3 Ge at 2.41 Å", "Rh2": "3 Ge (1 at 2.38, 1 at 2.39 and 1 at 2.41 Å) and 3 S (1 at 2.40 and 2 at 2.44 Å)", "Ge1": "2 S at 2.37 and 2.53 Å and 2 Rh at 2.38 and 2.41 Å [2 more S at 3.19 to 3.28 Å]", "Ge2": "2 S at 2.37 and 2.53 Å and 2 Rh at 2.39 and 2.41 Å [1 more S at 3.19 Å]", "S1": "2 Ge at 2.37 and 2.53 Å and 2 Rh at 2.40 and 2.44 Å", "S2": "2 Ge at 2.37 and 2.53 Å and 2 Rh at 2.40 and 2.44 Å"}, "shortest_distances_of_other_pairs_Å": {"Ge–Ge": 3.21}, "lowest_mixture_of_other_formulas": [{"formula": "RhGeS", "space_group": "Pbca", "share_of_atoms": 0.75, "formation_energy_eV_per_atom": -0.607, "structure_is_by_analogy": true}, {"formula": "GeS2", "space_group": "P2_1/c", "share_of_atoms": 0.188, "formation_energy_eV_per_atom": -0.402, "structure_is_from": "the Materials Project"}, {"formula": "Ge", "share_of_atoms": 0.062}], "energy_above_that_mixture_meV_per_atom": -84}, "measured": ["Measured on RhGe1.5S1.5 (alloy, skutterudite-type): density 6.09 g/cm³ (298 K, X-ray diffraction).", "Measured on RhGe1.5S1.5 (alloy, skutterudite-type, ordered anions, R-3): density 6.09 g/cm³ (298 K, X-ray density)."], "structure": {"cell": {"a": 11.743, "c": 14.449}, "sites": [["Rh", "6c", 0, 0, 0.2489], ["Rh", "18f", 0.0007, 0.4988, 0.7527], ["Ge", "18f", 0.0173, 0.1801, 0.3392], ["Ge", "18f", 0.0564, 0.599, 0.6018], ["S", "18f", 0.0259, 0.1883, 0.8339], ["S", "18f", 0.0501, 0.5959, 0.0953]], "relaxed_in": "r²SCAN", "before_relaxation": {"source": "a calculated one from the Materials Project", "space_group": "R-3", "cell": {"a": 11.742, "c": 14.452}, "sites": [["Rh", "6c", 0, 0, 0.2485], ["Rh", "18f", 0.0006, 0.4988, 0.7527], ["Ge", "18f", 0.0174, 0.1802, 0.339], ["Ge", "18f", 0.0562, 0.5989, 0.6017], ["S", "18f", 0.026, 0.1884, 0.834], ["S", "18f", 0.0499, 0.5957, 0.0954]]}}, "notes_on_the_results": {"notes": ["Through its 3 S, each Rh shares corners with 3 Rh (Rh–S–Rh 117°). That count leaves out Ge.", "Learned potentials relaxed some other structures of this formula and put them higher, and DFT didn't calculate them. The nearest is in space group Pm-3, and is estimated to lie about 405 meV per atom higher.", "No moments survive from a start with parallel spins.", "The band gap is indirect, from Γ to a point near k = (0.37, −0.12, 0.5). At their nearest, the two edges' k-points lie 0.30 Å⁻¹ apart. The least direct gap lies at Γ. Here k is in the reciprocal axes of the conventional cell.", "At its size, the gap in r²SCAN is typically 20 to 40% too narrow, by our tests, and can be under half the real one."]}, "run_times": {"relaxation_and_ground_state": ["The learned potential PET-MAD, first guess at the structure, which DFT may not use (32 atoms): 12 s on 4 vCPUs (Intel Xeon).", "r²SCAN single point, 3 runs (32 atoms): from 29 s (81 k-points) to 65 s (3×3×3 k-mesh, spin-polarised) on 4 vCPUs, summing to 2.5 min.", "r²SCAN relaxation (32 atoms, 32 k-points, 5 steps): 38 s on 4 vCPUs (Intel Xeon 6975P-C).", "r²SCAN single point with band energies, 2 runs (32 atoms, 54 k-points): 39 s (bands at 22 k-points) and 2.0 min (bands at 47 k-points) on 4 vCPUs (Intel Xeon).", "Together these used 24 vCPU-minutes."]}}